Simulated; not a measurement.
{"series": "Core levels after adsorption of NH2 on metals with adsorbed O", "what_changes": "the metal, with its usual cover of O", "about": "These values are gathered from the members' own records, and the series may have further members that aren't given here. A pair of members is compared in the methods that have both. The methods disagree on it if two put it in opposite orders, each by more than any stated margin, and it's otherwise too close to tell if one is within that margin. Signs are counted likewise. A percentage is null where the mean size is within the margin. Agreement between methods doesn't show that they're right.", "quantities": [{"quantity": "N 1s binding energy from the Fermi level, in eV", "methods_and_checks": ["Plane-wave PAW DFT in VASP 6.6.1, as the difference of total energies with and without a core hole, corrected on a surface for the hole's periodic images. Each functional takes the same structure, which r²SCAN+rVV10 in our DFT code relaxed, mostly from a learned potential's proposal. Each element's binding energies are tied to one measured line, so the functionals' agreement on their size shows little, and it's their changes between members that test them. The runs have a frozen core, and on our test molecules r²SCAN's 2p shifts of Al, Si, P and S were on average 6 to 7% larger than all-electron PySCF's, by up to 0.6 eV, and some metals' were off by as large a share or more. A small shift whose initial- and final-state parts nearly cancel can be off by a larger one. A member with unlike atoms of an element gives the sort that its note names. Unless the quantity names an element, that atom can be of another element from one member to the next, as the one that binds comes first. Outside metals each face has its own zero, its vacuum level, so a change of binding energy between faces includes that of their potentials, and spectra wouldn't show it as it stands. Members can differ in their site and coverage, and their own records have the known errors."], "members": [{"member": "Mo(110), with half a layer of O in threefold hollows (2×1)", "note": "1s of N in NH2, bonded to 2 H, and to 2 Mo of the surface", "r²SCAN": 398.02, "RPBE": 398.08, "PBEsol": 398.16}, {"member": "Ru(0001), with a quarter layer of O in hcp hollows (2×2)", "note": "1s of N in NH2, bonded to 2 H, and to 2 Ru of the surface", "r²SCAN": 397.89, "RPBE": 397.99, "PBEsol": 398.08}, {"member": "Ir(111), with a quarter layer of O in fcc hollows (2×2)", "note": "1s of N in NH2, bonded to 2 H, and to 2 Ir of the surface", "r²SCAN": 398.39, "RPBE": 398.5, "PBEsol": 398.58}], "agreement": {"margin": 0.1, "all methods": {"on_each_member's_sign": {"agree": 3, "disagree": 0}, "on_each_pair's_order": {"agree": 2, "disagree": 0, "too_close_to_tell": 1}}, "RPBE against r²SCAN": {"on_each_member's_sign": {"agree": 3, "disagree": 0}, "on_each_pair's_order": {"agree": 2, "disagree": 0, "too_close_to_tell": 1}, "mean_difference": 0.09, "mean_absolute_difference_as_percent_of_the_mean_size": 0.0, "mean_absolute_difference_in_changes_between_members_as_percent_of_their_mean_size": 10.0}, "PBEsol against r²SCAN": {"on_each_member's_sign": {"agree": 3, "disagree": 0}, "on_each_pair's_order": {"agree": 2, "disagree": 0, "too_close_to_tell": 1}, "mean_difference": 0.173, "mean_absolute_difference_as_percent_of_the_mean_size": 0.0, "mean_absolute_difference_in_changes_between_members_as_percent_of_their_mean_size": 10.0}}}, {"quantity": "shift from the substrate's own line, of a surface atom that the species has changed, in eV", "methods_and_checks": ["Plane-wave PAW DFT in VASP 6.6.1, as the difference of total energies with and without a core hole, corrected on a surface for the hole's periodic images. Each functional takes the same structure, which r²SCAN+rVV10 in our DFT code relaxed, mostly from a learned potential's proposal. Each element's binding energies are tied to one measured line, so the functionals' agreement on their size shows little, and it's their changes between members that test them. The runs have a frozen core, and on our test molecules r²SCAN's 2p shifts of Al, Si, P and S were on average 6 to 7% larger than all-electron PySCF's, by up to 0.6 eV, and some metals' were off by as large a share or more. A small shift whose initial- and final-state parts nearly cancel can be off by a larger one. A member with unlike atoms of an element gives the sort that its note names. Unless the quantity names an element, that atom can be of another element from one member to the next, as the one that binds comes first. Outside metals each face has its own zero, its vacuum level, so a change of binding energy between faces includes that of their potentials, and spectra wouldn't show it as it stands. Members can differ in their site and coverage, and their own records have the known errors."], "members": [{"member": "Mo(110), with half a layer of O in threefold hollows (2×1)", "note": "3d5/2 of surface Mo bonded to O and 10 Mo, and to N of the species", "r²SCAN": 0.25, "RPBE": 0.2, "PBEsol": 0.19}, {"member": "Ru(0001), with a quarter layer of O in hcp hollows (2×2)", "note": "3d5/2 of surface Ru bonded to 9 Ru, and to N of the species", "r²SCAN": -0.25, "RPBE": -0.23, "PBEsol": -0.21}, {"member": "Ir(111), with a quarter layer of O in fcc hollows (2×2)", "note": "4f7/2 of surface Ir bonded to 9 Ir, and to N of the species", "r²SCAN": -0.27, "RPBE": -0.27, "PBEsol": -0.26}], "agreement": {"margin": 0.1, "all methods": {"on_each_member's_sign": {"agree": 3, "disagree": 0}, "on_each_pair's_order": {"agree": 2, "disagree": 0, "too_close_to_tell": 1}}, "RPBE against r²SCAN": {"on_each_member's_sign": {"agree": 3, "disagree": 0}, "on_each_pair's_order": {"agree": 2, "disagree": 0, "too_close_to_tell": 1}, "mean_difference": -0.01, "mean_absolute_difference_as_percent_of_the_mean_size": 9.1, "mean_absolute_difference_in_changes_between_members_as_percent_of_their_mean_size": 13.5}, "PBEsol against r²SCAN": {"on_each_member's_sign": {"agree": 3, "disagree": 0}, "on_each_pair's_order": {"agree": 2, "disagree": 0, "too_close_to_tell": 1}, "mean_difference": -0.00333, "mean_absolute_difference_as_percent_of_the_mean_size": 14.3, "mean_absolute_difference_in_changes_between_members_as_percent_of_their_mean_size": 19.2}}}]}